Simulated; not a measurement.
{"formula": "Mg", "space_group": "P6_3/mmc", "property": "a first look at the mean thermal expansion and, from orthorhombic up, each axis's", "method": {"name": "quasi-harmonic phonons in a learned potential, starting from the crystal as relaxed in r²SCAN", "program": "the learned potential PET-OMAD", "settings": {"potential": "PET-OMAD"}, "run_in": "PET-OMAD", "by_quantity": ["bulk modulus: PET-OMAD, Reuss's bound at 300 K, on a structure that the potential relaxed and DFT didn't", "Grüneisen parameter: PET-OMAD, quasi-harmonic to first order, on a structure that the potential relaxed and DFT didn't, at 300 K", "heat capacity: PET-OMAD, quasi-harmonic to first order, at constant pressure, on a structure that the potential relaxed and DFT didn't, at 300 K", "linear thermal expansion: PET-OMAD, quasi-harmonic to first order, on a structure that the potential relaxed and DFT didn't, at 300 K; a mean over directions"], "in_general": "The potential, not DFT, relaxes the crystal, whose phonons are calculated with it pulled and pushed. Grüneisen's relation gives the expansion, at the volume of 0 K. A potential's phonons can change erratically with strain. Which axis expands most is often wrong. The potential gives the forces and stresses. Our own scripts relax the crystal and take its compliance and force constants by finite differences, phonopy interpolates those, and the scripts sum over the modes.", "caveats": ["The phonons are on a dense mesh, with the crystal pulled and pushed a little. The axes are those of its cell in P6_3/mmc, with a = 3.17 and c = 5.15 Å. The values along them are very unsure: the length of our pulls alone can part two equivalent directions by 10 × 10⁻⁶/K, as it did when hcp Zr was treated as orthorhombic.", "In our test PET-OMAD ranked the axes rightly for only 11 of 22 crystals. It leaves out electrons, spins, defects, melting and other changes of phase, and any anharmonicity beyond the modes' shift with strain.", "This first-order formula was chosen here over the full quasi-harmonic one because it matched measured expansions better, and this crystal may have been among those compared."]}, "notes": ["Thermal expansion, quasi-harmonic to first order, in the learned potential PET-OMAD, which learned PBEsol. The potential itself relaxed the crystal, to 22.41 Å³ per atom, and every value here is for that structure, which DFT didn't relax. The phonons are on a dense mesh, with the crystal pulled and pushed a little. The axes are those of its cell in P6_3/mmc, with a = 3.17 and c = 5.15 Å. The values along them are very unsure: the length of our pulls alone can part two equivalent directions by 10 × 10⁻⁶/K, as it did when hcp Zr was treated as orthorhombic. In our test PET-OMAD ranked the axes rightly for only 11 of 22 crystals. It leaves out electrons, spins, defects, melting and other changes of phase, and any anharmonicity beyond the modes' shift with strain."], "values": {"mean_linear_thermal_expansion_at_300_K_by_a_learned_potential_in_10⁻⁶/K": 34.7, "mean_linear_thermal_expansion_from_300_to_1000_K_by_a_learned_potential_in_10⁻⁶/K": null, "mean_Grüneisen_parameter_at_300_K_by_a_learned_potential": 2.06, "thermal_pressure_coefficient_at_300_K_by_a_learned_potential_in_MPa/K": 3.55, "Reuss_bulk_modulus_at_300_K_by_a_learned_potential_in_GPa": "31.7 (and 35.5 at 0 K without vibrations)", "heat_capacity_at_constant_pressure_at_300_K_by_a_learned_potential_in_J/(K·mol_of_atoms)": 25.1, "thermal_expansion_along_a_at_300_K_by_a_learned_potential_in_10⁻⁶/K": 39.4, "thermal_expansion_along_b_at_300_K_by_a_learned_potential_in_10⁻⁶/K": 39.4, "thermal_expansion_along_c_at_300_K_by_a_learned_potential_in_10⁻⁶/K": 25.3}, "structure": {"cell": {"a": 3.18, "c": 5.156}, "sites": [["Mg", "2c", "1/3", "2/3", 0.25]], "relaxed_in": "r²SCAN", "starting_structure": "a measured one from the Crystallography Open Database"}, "notes_on_the_results": {"notes": ["At 300 K the mean linear coefficient is 34.7 × 10⁻⁶/K: 39.4 across c and 25.3 along c. The mean coefficient is 23.3 at 100 K, 32.4 at 200 K, 35.5 at 400 K and 35.9 at 500 K. By 700 K its length along an axis has changed by over 1.7%, beyond which this first-order theory isn't trusted. At face value, and if the crystal stays solid, it gives an average of 36.1 from 300 to 1000 K, which isn't counted as a result. The modes and the stiffness are kept as at 0 K, so a real crystal's coefficient usually rises further when hot.", "At 300 K the coefficient is the mean Grüneisen parameter, 2.06, times the heat capacity, 1.72 J/(K cm³), over three times the bulk modulus, 34.1 GPa by Reuss's bound, all at the volume that zero-point motion gives at 0 K. The first two multiply to the thermal pressure coefficient, by which the pressure rises at fixed volume: 3.55 MPa/K.", "The lowest third of the modes, at 118 cm⁻¹ on average, have a Grüneisen parameter of 2.35, and add 13.6 × 10⁻⁶/K to the mean coefficient. For the middle third (169 cm⁻¹) those are 1.81 and 10.2, and for the highest (220 cm⁻¹) 2.01 and 10.9.", "If the cell were held, the thermal pressure would grow by 3.78 across c and 3.09 along c, in MPa/K. The compliances that turn that into strain, at the volume of 0 K, are S₁₁ + S₁₂ = 13.6, S₁₃ = −3.92 and S₃₃ = 17.7 per TPa.", "Zero-point motion changes the static crystal's volume by +1.30%, and warming to 300 K by a further +2.20%. That takes the bulk modulus from the static crystal's 35.5 GPa to 31.7. The heat capacity at 300 K is 23.5 J/(K·mol of atoms) at constant volume, and 25.1 at constant pressure."]}, "run_times": {"this_calculation": ["The learned potential PET-OMAD, relaxation (2 atoms): 11 s on 4 vCPUs (AMD EPYC).", "The learned potential PET-OMAD, relaxation, and quasi-harmonic phonons in supercells (2-atom unit cell): 24 s on 4 vCPUs (AMD EPYC).", "Together these used 2.3 vCPU-minutes."]}}